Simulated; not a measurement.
{"conductor": "RuAl (CsCl type)", "boundary": "Σ5 (210)[001] symmetric tilt boundary", "disorientation_deg": 36.9, "guest": "Cu in place of Al", "series": ["The resistance that guests add to the Σ5 (210)[001] symmetric tilt boundary of RuAl (CsCl type)", "The resistance that Cu adds to conductors' grain boundaries"], "method": "Landauer transmission at zero bias between two semi-infinite perfect crystals, from plane-wave PAW DFT in our DFT code, in r²SCAN, PBEsol and LAK (the meta-GGA of Lebeda, Aschebrock and Kümmel), all on one structure. The junction's potential comes from a slab of 158 atoms, with about 15 Å or more of each crystal, k-points that span 38 Å or more, a Gaussian smearing of 0.1 eV and no search for lower electronic states. Each crystal's potential comes from a bulk run of its own. The plane waves fade out smoothly around 450 eV in r²SCAN, 360 eV in PBEsol and 570 eV in LAK. The conductance per area, G, is averaged over the electrons' energies at 300 K, with the atoms at rest, and is summed over 491 inequivalent k-points in r²SCAN, which the program refined. With G₁ and G₂ the perfect crystals' ballistic conductances, the specific resistance is 1/G − (1/G₁ + 1/G₂)/2, a formula that takes the arriving electrons' directions to be randomised. 1 fΩ m² is 10⁻¹⁵ Ω m². Those sizes and methods are of the cell with 2.51 guests per nm². The clean boundary has the same cutoffs, in its own repeat.", "structure_found_by": "The clean boundary is flat, ordered and at 0 K. 1,671 trials on interatomic potentials, ranked by the learned potential PET-MAD, proposed its forms, at the crystal's own composition. r²SCAN relaxed the best in a periodic bicrystal, whose boundaries are about 12 Å apart, and this is the lowest that ended soundly, or the simplest that ties with it. It was then set between two perfect crystals at r²SCAN's lattice, which were held at the offset of that bicrystal's grains, and r²SCAN relaxed the 24 Å between them again, in a slab with about 7 Å or more of each. At 0.84 guests per nm², a learned potential proposed the guest's sites, r²SCAN relaxed 7 of them, and the lowest sound one was taken. Each denser cell starts from that site in a smaller repeat, with no new search, so it needn't be the lowest form at its coverage, and whether it would form wasn't calculated. Every cell was relaxed as a bicrystal with guests at one of its two boundaries, whose grains could part and slide, and then between perfect crystals as the clean one was. The guests are an ordered array, and not a random one. The dilute guest had no moment over 0.1 μB, so no cell has spin.", "tests": "On 15 ordered grain boundaries in 11 conductors, 25 Å of each crystal in the slab changed the resistance by at most 0.5%. Relaxing a region about 10 Å thicker around each of those boundaries changed its resistance by at most 2%. As a second code, SIESTA with TBtrans repeated 200 of our smaller ordered boundaries in PBEsol, on the same structures and by the same formula. Of those, 95 had a guest, and 183 were drawn at random. It gave no result on 2 more. Our DFT code's whole resistance differed from SIESTA's by a median 1.3%, and by at most 20%. In seven null tests, in which the guest was the host's own atom in a shaken supercell, the resistance came within 1.5% of the clean boundary's, and our margin for a real change is twice that. Without the refined run, what the guests add in the main method moved by a median 0.2% of the clean boundary's resistance, and by at most 3%, in 51 cells of 19 cases. A null test at copper's coherent twin was then 3.6% off, so without that run the margin is 7% at a boundary that reflects under a tenth.", "lab_check": "We found no usable measurement of what a known amount of an impurity adds to a boundary's resistance. On elemental metals' clean boundaries this method missed its lab check, as in earlier studies, since real polycrystals resisted up to several times as much.", "the_dilute_site": {"about": "In r²SCAN, PBEsol and RPBE, on r²SCAN's structures, scaled to each method's lattice, at a fixed length and at 0 K. A negative energy favours the boundary over the guest's lowest such site in the bulk. In 20 tests, twice the area moved such an energy by about 0.04 eV on average (3 to 6% of the mean size), and by 0.2 eV at most. The lab check above isn't of these energies.", "sort": "in place of Al", "distance_from_the_boundary's_plane_A": 0.78, "segregation_energy_eV": {"r²SCAN": -0.51, "PBEsol": -0.53, "RPBE": -0.54}}, "by_coverage": [{"guests_per_nm2": 0.84, "guests'_spacing_along_their_rows_and_between_those_A": [8.9, 13.3], "doubts": ["Some of these results are doubtful; see the notes after them."], "results": {"r²SCAN": {"specific_resistance_fOhm_m2": 1.75, "conductance_per_fOhm_m2": 0.4007, "perfect_crystal's_ballistic_conductance_per_fOhm_m2": 1.34, "percent_of_channels_reflected": 70.0, "program's_estimate_of_the_k_sum's_error_in_the_conductance_percent": 0.8}, "PBEsol": {"specific_resistance_fOhm_m2": 1.64, "conductance_per_fOhm_m2": 0.4185, "perfect_crystal's_ballistic_conductance_per_fOhm_m2": 1.34, "percent_of_channels_reflected": 68.7, "program's_estimate_of_the_k_sum's_error_in_the_conductance_percent": 0.9}, "LAK": {"specific_resistance_fOhm_m2": 1.89, "conductance_per_fOhm_m2": 0.3785, "perfect_crystal's_ballistic_conductance_per_fOhm_m2": 1.33, "percent_of_channels_reflected": 71.5, "program's_estimate_of_the_k_sum's_error_in_the_conductance_percent": 0.8}}, "clean_boundary's_specific_resistance_fOhm_m2": {"r²SCAN": 1.81, "PBEsol": 1.7, "LAK": 1.95}, "added_resistance_fOhm_m2": {"r²SCAN": -0.06, "PBEsol": -0.06, "LAK": -0.06}, "added_as_percent_of_the_clean": {"r²SCAN": -3, "PBEsol": -3, "LAK": -3}, "agreement": "All 3 methods with a value have it lower the resistance, by 3%.", "in_r²SCAN": {"guest's_neighbours_within_1.25_times_its_shortest_bonds_A": {"Al": [2.38, 2.73, 2.79, 2.95, 2.95, 3.08], "Ru": [2.57, 2.57, 2.62, 2.62, 2.75, 2.75]}, "widening_over_the_clean_boundary_A": -0.01, "grains'_slide_from_the_start_A": 0.0, "largest_change_in_a_distance_under_3.5_A_from_the_start_A": 0.02, "guest's_Bader_charge_e": "left out, as the program doubted its basins"}, "notes_on_the_results": {"doubts": ["In r²SCAN and PBEsol and LAK this cell or the clean one lacks the second, refined self-consistent run, so their difference is less sure.", "In the transmission's longer slab r²SCAN leaves a force of 0.16 eV/Å on a relaxed atom."]}}, {"guests_per_nm2": 2.51, "guests'_spacing_along_their_rows_and_between_those_A": [3.0, 13.4], "doubts": ["Some of these results are doubtful; see the notes after them."], "results": {"r²SCAN": {"specific_resistance_fOhm_m2": 1.72, "conductance_per_fOhm_m2": 0.4053, "perfect_crystal's_ballistic_conductance_per_fOhm_m2": 1.34, "percent_of_channels_reflected": 69.7, "program's_estimate_of_the_k_sum's_error_in_the_conductance_percent": 0.9}, "PBEsol": {"specific_resistance_fOhm_m2": 1.6, "conductance_per_fOhm_m2": 0.4264, "perfect_crystal's_ballistic_conductance_per_fOhm_m2": 1.34, "percent_of_channels_reflected": 68.2, "program's_estimate_of_the_k_sum's_error_in_the_conductance_percent": 0.9}, "LAK": {"specific_resistance_fOhm_m2": 1.87, "conductance_per_fOhm_m2": 0.3809, "perfect_crystal's_ballistic_conductance_per_fOhm_m2": 1.33, "percent_of_channels_reflected": 71.4, "program's_estimate_of_the_k_sum's_error_in_the_conductance_percent": 0.8}}, "clean_boundary's_specific_resistance_fOhm_m2": {"r²SCAN": 1.81, "PBEsol": 1.7, "LAK": 1.95}, "added_resistance_fOhm_m2": {"r²SCAN": -0.09, "PBEsol": -0.1, "LAK": -0.07}, "added_as_percent_of_the_clean": {"r²SCAN": -5, "PBEsol": -6, "LAK": -4}, "agreement": "All 3 methods with a value have it lower the resistance, by 4% to 6%.", "in_r²SCAN": {"guest's_neighbours_within_1.25_times_its_shortest_bonds_A": {"Al": [2.37, 2.67, 2.7], "Ru": [2.57, 2.57, 2.63, 2.63, 2.85, 2.85], "Cu": [2.98, 2.98]}, "widening_over_the_clean_boundary_A": -0.04, "grains'_slide_from_the_start_A": 0.1, "largest_change_in_a_distance_under_3.5_A_from_the_start_A": 0.12, "guest's_Bader_charge_e": -0.25}, "notes_on_the_results": {"doubts": ["In r²SCAN and PBEsol and LAK this cell or the clean one lacks the second, refined self-consistent run, so their difference is less sure.", "In the transmission's longer slab r²SCAN leaves a force of 0.16 eV/Å on a relaxed atom."]}}], "the_boundary": {"about": "In r²SCAN, for the clean boundary in the periodic bicrystal. A bond joins unlike atoms within 3.23 Å. An atom is disturbed if its neighbours lie, as a root mean square, over a tenth of the shortest bond from their places in either grain.", "lattice_constants_A": [2.983, 2.983, 2.983], "energy_J_m2": 1.198, "excess_volume_A3_per_A2": 0.22, "repeat's_area_A2": 39.8, "the_boundary's_plane_is": "no mirror or glide plane", "disturbed_atoms_per_nm2": 40.2, "net_bonds_missing_per_nm2": 15.1, "shortest_distances_A": {"bicrystal": {"Al–Al": 2.62, "Al–Ru": 2.42, "Ru–Ru": 2.56}, "bulk": {"Al–Al": 2.98, "Al–Ru": 2.58, "Ru–Ru": 2.98}}}, "structure_at_2.51_guests_per_nm2": {"guest's_place_among_the_atoms_between_counted_from_0": 33, "repeat_in_the_plane_A": [[2.983, 0.0, 0.0], [0.0, 13.3405, 0.0]], "lower_crystal": {"fills_the_heights_below_A": -0.253, "vectors_A": [[2.983, 0.0, 0.0], [0.0, 6.6703, 0.0], [0.0, -2.6681, 1.3341]], "atoms_A": [["Ru", 0.001, 13.134, 6.084], ["Al", 1.493, 12.467, 8.085]]}, "atoms_between_A": [["Al", 1.493, 1.798, 0.073], ["Al", 1.493, 8.468, 0.076], ["Ru", 0.001, 10.47, 0.744], ["Ru", 0.001, 3.798, 0.744], ["Al", 1.493, 12.467, 1.426], ["Al", 1.493, 5.799, 1.424], ["Ru", 0.001, 7.807, 2.073], ["Ru", 0.001, 1.136, 2.069], ["Al", 1.493, 9.814, 2.741], ["Al", 1.493, 3.14, 2.746], ["Ru", 0.001, 5.134, 3.433], ["Ru", 0.001, 11.808, 3.445], ["Al", 1.493, 7.152, 4.063], ["Al", 1.493, 0.486, 4.062], ["Ru", 0.001, 2.482, 4.751], ["Ru", 0.001, 9.162, 4.742], ["Al", 1.493, 4.459, 5.457], ["Al", 1.493, 11.117, 5.483], ["Ru", 0.001, 13.155, 6.044], ["Ru", 0.001, 6.493, 6.054], ["Al", 1.493, 8.489, 6.701], ["Al", 1.493, 1.811, 6.749], ["Ru", 0.001, 3.775, 7.495], ["Ru", 0.001, 10.407, 7.544], ["Al", 1.493, 12.48, 7.952], ["Al", 1.493, 5.842, 7.964], ["Ru", 0.001, 1.1, 8.76], ["Ru", 0.001, 7.819, 8.796], ["Al", 1.493, 3.009, 9.603], ["Al", 1.493, 9.76, 9.684], ["Ru", 0.001, 5.196, 9.913], ["Ru", 0.001, 11.929, 9.938], ["Ru", 1.493, 7.176, 10.772], ["Cu", 1.493, 0.585, 10.785], ["Al", 1.493, 4.715, 11.797], ["Al", 1.493, 11.462, 11.815], ["Ru", 0.001, 2.716, 11.941], ["Ru", 0.001, 9.455, 12.04], ["Al", 1.493, 0.967, 13.123], ["Al", 1.493, 7.657, 13.151], ["Ru", 0.001, 5.59, 13.547], ["Ru", 0.001, 12.262, 13.588], ["Al", 1.493, 3.553, 14.204], ["Al", 1.493, 10.229, 14.225], ["Ru", 0.001, 8.286, 14.995], ["Ru", 0.001, 1.619, 14.969], ["Al", 1.493, 6.255, 15.603], ["Al", 1.493, 12.945, 15.621], ["Ru", 0.001, 10.948, 16.244], ["Ru", 0.001, 4.273, 16.228], ["Al", 1.493, 8.974, 16.978], ["Al", 1.493, 2.298, 16.961], ["Ru", 0.001, 6.952, 17.605], ["Ru", 0.001, 0.288, 17.61], ["Al", 1.493, 4.945, 18.242], ["Al", 1.493, 11.621, 18.251], ["Ru", 0.001, 9.633, 18.955], ["Ru", 0.001, 2.961, 18.946], ["Al", 1.493, 7.618, 19.605], ["Al", 1.493, 0.949, 19.607], ["Ru", 0.001, 12.285, 20.269], ["Ru", 0.001, 5.613, 20.264], ["Al", 1.493, 10.289, 20.957], ["Al", 1.493, 3.618, 20.952], ["Ru", 0.001, 1.611, 21.607], ["Ru", 0.001, 8.28, 21.608], ["Al", 1.493, 12.948, 22.27], ["Al", 1.493, 6.276, 22.269], ["Ru", 0.001, 4.277, 22.955], ["Ru", 0.001, 10.948, 22.957]], "upper_crystal": {"fills_the_heights_above_A": 23.274, "vectors_A": [[-2.983, 0.0, 0.0], [0.0, -6.6703, 0.0], [0.0, 2.6681, 1.3341]], "atoms_A": [["Ru", 2.984, 1.616, 14.936], ["Al", 1.493, 2.283, 16.938]]}}, "run_times": ["r²SCAN relaxation between two leads, in our DFT code (110 atoms): 31 s on one H200.", "r²SCAN relaxation of a bicrystal and its third vector, in our DFT code (204 atoms): 19 s on one H100.", "r²SCAN relaxation of a bicrystal and its third vector, in our DFT code (204 atoms): 55 s on 32 vCPUs (AMD EPYC).", "r²SCAN relaxation between two leads, in our DFT code, 2 runs (110 to 330 atoms): 130 to 850 s each on 32 vCPUs (AMD EPYC, AMD EPYC 9755).", "r²SCAN transmission in our DFT code (474 atoms): 735 s on one H100.", "PBEsol transmission in our DFT code (474 atoms): 528 s on one H100.", "LAK transmission in our DFT code (474 atoms): 1,673 s on one H100.", "r²SCAN transmission in our DFT code, 2 runs (158 atoms): 1,518 to 2,243 s each on 32 vCPUs (Intel Xeon).", "PBEsol transmission in our DFT code, 2 runs (158 atoms): 1,074 to 2,131 s each on 32 vCPUs (AMD EPYC 9755, Intel Xeon).", "LAK transmission in our DFT code, 2 runs (158 atoms): 971 to 2,307 s each on 32 vCPUs (AMD EPYC, AMD EPYC 9755).", "r²SCAN relaxation of a bicrystal and its third vector, in our DFT code, 2 runs (68 atoms): 99 to 124 s each on 16 vCPUs (AMD EPYC 9755, Intel Xeon Platinum 8488C)."]}